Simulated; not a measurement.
{"material": "Ag(111) on Si-ended V₃Si(111) (A15 structure)", "family": "metal films on silicides and a germanide", "design": {"metal": "Ag(111)", "substrate": "V3Si(111):Si"}, "interface": "Ag(111) on Si-ended V₃Si(111) (A15 structure)", "metal_structure": "fcc", "model": "A clean film on a clean face, at 0 K. It is strained to a common cell with at least six of its atoms to a layer, and never to a smaller one or a multiple of that, even where the two lattices match, so it usually meets the face at many different sites. The work of adhesion is the work to part them, or twice the metal's surface energy if that is less. The contact angle follows from it by the Young–Dupré equation.", "method": "r²SCAN+rVV10 with PAW at 450 eV, in the DFT code. The learned potential PET-MAD searched for the face's reconstruction and the film's placing, and DFT relaxed the lowest that it found, with the ceramic's lower half held and the film's outer layers rigid. There is no dipole correction. Each material's crystal and surface energy, and an insulator's band edges, were calculated once beforehand, and aren't among this design's timed runs.", "check_against_measurements": {"summary": "No measurement of wetting was found for these crystals, so the values are unchecked. On insulating oxides and halides, the same method's changes were 0.73 J/m² off, against 0.84 for predicting none.", "properties": {}}, "warnings": ["This face's ending names its highest atoms, or an ionic crystal's highest cation, which needn't make up its whole outer plane."], "work_of_adhesion_J_per_m2": 2.3, "work_to_part_J_per_m2": 2.3, "work_to_part_before_sides_relax_J_per_m2": 2.56, "work_to_part_by_PET_MAD_J_per_m2": 1.91, "given_back_as_sides_relax_J_per_m2": {"film": 0.21, "ceramic": 0.05}, "contact_angle_degrees": 31, "metal_surface_energy_J_per_m2": 1.24, "ceramic_surface_energy_mean_of_both_faces_J_per_m2": 2.97, "first_layer_above_highest_ceramic_atom_angstrom": 1.85, "first_layer_to_nearest_ceramic_atom": {"Ag–V": {"least_angstrom": 2.67, "mean_angstrom": 2.84, "film_atoms": 16, "film_atoms_near_the_least": 12, "near_means_within_angstrom": 0.35}, "Ag–Si": {"least_angstrom": 2.43, "mean_angstrom": 2.98, "film_atoms": 16, "film_atoms_near_the_least": 10, "near_means_within_angstrom": 0.35}}, "in_the_top_angstrom_of_a_cell_of_the_bare_face": "1 Si and 3 V", "area_angstrom2": 113.2, "film_principal_strains": [-0.008, -0.008], "angle_as_laid_between_film_shortest_in_plane_bond_and_face_shortest_repeat_degrees": 30.0, "k_mesh": [3, 3, 1], "crystals": ["V₃Si is indexed in Pm-3n, with a = 4.668 Å, as DFT relaxed it. It started from the Crystallography Open Database's entry 2300555, which PET-MAD relaxed first."], "structure_relaxed_by_PET_MAD": {"cell_angstrom": [[0.0, 11.435, 0.0], [-9.903, -5.718, 0.0], [0.0, 0.0, 29.932]], "elements": ["V", "V", "V", "V", "V", "V", "V", "V", "V", "Si", "Si", "Si", "V", "V", "V", "V", "V", "V", "V", "V", "V", "Si", "Si", "Si", "V", "V", "V", "V", "V", "V", "V", "V", "V", "Si", "Si", "Si", "V", "V", "V", "V", "V", "V", "V", "V", "V", "Si", "Si", "Si", "V", "V", "V", "V", "V", "V", "V", "V", "V", "Si", "Si", "Si", "V", "V", "V", "V", "V", "V", "V", "V", "V", "Si", "Si", "Si", "V", "V", "V", "V", "V", "V", "V", "V", "V", "Si", "Si", "Si", "V", "V", "V", "V", "V", "V", "V", "V", "V", "Si", "Si", "Si", "Ag", "Ag", "Ag", "Ag", "Ag", "Ag", "Ag", "Ag", "Ag", "Ag", "Ag", "Ag", "Ag", "Ag", "Ag", "Ag", "Ag", "Ag", "Ag", "Ag", "Ag", "Ag", "Ag", "Ag", "Ag", "Ag", "Ag", "Ag", "Ag", "Ag", "Ag", "Ag", "Ag", "Ag", "Ag", "Ag", "Ag", "Ag", "Ag", "Ag", "Ag", "Ag", "Ag", "Ag", "Ag", "Ag", "Ag", "Ag", "Ag", "Ag", "Ag", "Ag", "Ag", "Ag", "Ag", "Ag", "Ag", "Ag", "Ag", "Ag", "Ag", "Ag", "Ag", "Ag"], "positions_angstrom": [[-2.715, 3.292, 5.5], [-9.317, 3.292, 5.5], [-6.016, -2.425, 5.5], [-4.793, 1.722, 5.5], [-1.492, 7.439, 5.5], [-8.094, -3.996, 5.5], [-2.391, 0.709, 5.5], [-8.994, 0.709, 5.5], [-5.692, 6.427, 5.5], [-6.601, 0.001, 6.13], [-3.3, 5.719, 6.13], [-9.902, -5.716, 6.13], [-0.932, 2.421, 6.718], [-7.534, 2.421, 6.718], [-4.233, 8.139, 6.718], [-8.232, -2.017, 6.717], [-4.931, 3.701, 6.717], [-1.63, 9.419, 6.717], [-0.738, 5.315, 6.718], [-7.341, 5.315, 6.718], [-4.04, -0.403, 6.718], [-3.301, 1.906, 7.518], [-9.903, 1.906, 7.518], [-6.602, -3.811, 7.518], [-5.765, 1.464, 8.037], [-2.464, 7.182, 8.037], [-9.066, -4.253, 8.037], [-1.686, -0.007, 8.036], [-8.288, -0.007, 8.036], [-4.987, 5.711, 8.036], [-2.452, 4.262, 8.037], [-9.054, 4.262, 8.037], [-5.753, -1.455, 8.037], [-9.903, -1.906, 8.747], [-6.602, 3.812, 8.747], [-3.301, -1.906, 8.747], [-4.146, 0.447, 9.412], [-0.845, 6.164, 9.412], [-7.447, 6.164, 9.412], [-1.615, 1.904, 9.413], [-8.218, 1.904, 9.413], [-4.916, 7.621, 9.413], [-4.142, 3.367, 9.413], [-0.841, 9.084, 9.413], [-7.443, -2.351, 9.413], [-6.602, 0.0, 10.086], [-3.301, 5.718, 10.086], [0.0, 0.0, 10.086], [-9.074, -0.471, 10.76], [-5.779, 5.252, 10.753], [-2.477, -0.463, 10.761], [-1.657, 3.803, 10.754], [-8.262, 3.804, 10.762], [-4.957, -1.906, 10.762], [-9.064, -3.339, 10.759], [-5.772, 2.378, 10.759], [-2.463, 8.098, 10.752], [-3.306, 1.903, 11.448], [0.007, 7.62, 11.447], [-6.603, 7.63, 11.447], [-4.15, 4.263, 12.085], [-0.828, 9.989, 12.107], [-7.419, -1.46, 12.121], [-4.927, 0.019, 12.119], [-1.613, 5.707, 12.081], [-8.235, 5.721, 12.105], [-0.837, 1.443, 12.107], [-7.453, 1.441, 12.121], [-4.133, 7.186, 12.082], [0.028, 3.811, 12.783], [-6.612, 3.79, 12.783], [-3.311, 9.553, 12.785], [-2.394, 3.344, 13.414], [-9.023, 3.304, 13.517], [-5.689, -2.422, 13.517], [-4.959, 2.0, 13.517], [-1.692, 7.688, 13.413], [-8.248, -3.752, 13.52], [-2.528, 0.452, 13.517], [-9.15, 0.421, 13.514], [-5.806, 6.123, 13.407], [-6.6, -0.0, 13.998], [-3.297, 5.722, 13.959], [-0.0, 11.437, 14.025], [-0.685, 2.355, 14.745], [-7.331, 2.288, 14.78], [-3.898, 8.079, 14.806], [-8.215, -1.782, 14.779], [-5.035, 4.024, 14.803], [-1.687, 9.653, 14.742], [-0.96, 5.06, 14.805], [-7.521, 5.142, 14.736], [-4.253, -0.507, 14.78], [-3.222, 2.066, 15.304], [-0.166, 7.614, 15.298], [-6.5, -3.962, 15.302], [-9.148, 9.932, 17.291], [-1.634, 14.306, 17.312], [-8.893, 7.105, 16.636], [-4.279, 12.788, 17.404], [-1.711, 11.601, 16.614], [-9.187, 15.569, 16.626], [-6.603, 11.418, 16.722], [-4.027, 9.943, 17.281], [-1.67, 19.981, 17.307], [-8.959, 12.733, 17.403], [-6.557, 8.719, 17.41], [-4.162, 18.51, 17.354], [-1.666, 17.184, 17.365], [-6.581, 17.104, 17.306], [-4.065, 15.681, 17.365], [-6.607, 14.364, 17.293], [-9.894, 11.395, 19.731], [-2.45, 15.676, 19.726], [-9.889, 8.475, 19.663], [-4.947, 14.26, 19.735], [-2.448, 12.794, 19.638], [-9.895, 5.68, 19.048], [-7.374, 12.832, 19.66], [-4.959, 11.358, 19.663], [-2.418, 10.003, 19.672], [-9.874, 14.293, 19.646], [-7.446, 10.004, 19.677], [-4.935, 8.544, 19.73], [-2.465, 18.569, 19.721], [-7.456, 7.114, 19.644], [-4.963, 17.11, 19.72], [-7.474, 15.716, 19.671], [-0.814, 18.542, 22.079], [-3.29, 17.112, 22.079], [-0.814, 15.683, 22.079], [-5.766, 15.683, 22.079], [-3.29, 14.253, 22.079], [-0.814, 12.824, 22.079], [-8.242, 14.253, 22.079], [-5.766, 12.824, 22.079], [-3.29, 11.394, 22.079], [-0.814, 9.965, 22.079], [-8.242, 11.394, 22.079], [-5.766, 9.965, 22.079], [-3.29, 8.536, 22.079], [-8.242, 8.536, 22.079], [-5.766, 7.106, 22.079], [-8.242, 5.677, 22.079], [-9.067, 9.965, 24.432], [-1.64, 14.253, 24.432], [-9.067, 7.106, 24.432], [-4.116, 12.824, 24.432], [-1.64, 11.395, 24.432], [-9.067, 15.683, 24.432], [-6.591, 11.395, 24.432], [-4.116, 9.965, 24.432], [-1.64, 19.971, 24.432], [-9.067, 12.824, 24.432], [-6.591, 8.536, 24.432], [-4.116, 18.542, 24.432], [-1.64, 17.112, 24.432], [-6.591, 17.112, 24.432], [-4.116, 15.683, 24.432], [-6.591, 14.253, 24.432]]}, "structure_relaxed_by_DFT": {"cell_angstrom": [[0.0, 11.435, 0.0], [-9.903, -5.718, 0.0], [0.0, 0.0, 29.932]], "elements": ["V", "V", "V", "V", "V", "V", "V", "V", "V", "Si", "Si", "Si", "V", "V", "V", "V", "V", "V", "V", "V", "V", "Si", "Si", "Si", "V", "V", "V", "V", "V", "V", "V", "V", "V", "Si", "Si", "Si", "V", "V", "V", "V", "V", "V", "V", "V", "V", "Si", "Si", "Si", "V", "V", "V", "V", "V", "V", "V", "V", "V", "Si", "Si", "Si", "V", "V", "V", "V", "V", "V", "V", "V", "V", "Si", "Si", "Si", "V", "V", "V", "V", "V", "V", "V", "V", "V", "Si", "Si", "Si", "V", "V", "V", "V", "V", "V", "V", "V", "V", "Si", "Si", "Si", "Ag", "Ag", "Ag", "Ag", "Ag", "Ag", "Ag", "Ag", "Ag", "Ag", "Ag", "Ag", "Ag", "Ag", "Ag", "Ag", "Ag", "Ag", "Ag", "Ag", "Ag", "Ag", "Ag", "Ag", "Ag", "Ag", "Ag", "Ag", "Ag", "Ag", "Ag", "Ag", "Ag", "Ag", "Ag", "Ag", "Ag", "Ag", "Ag", "Ag", "Ag", "Ag", "Ag", "Ag", "Ag", "Ag", "Ag", "Ag", "Ag", "Ag", "Ag", "Ag", "Ag", "Ag", "Ag", "Ag", "Ag", "Ag", "Ag", "Ag", "Ag", "Ag", "Ag", "Ag"], "positions_angstrom": [[-2.715, 3.292, 5.5], [-9.317, 3.292, 5.5], [-6.016, -2.425, 5.5], [-4.793, 1.722, 5.5], [-1.492, 7.439, 5.5], [-8.094, -3.996, 5.5], [-2.391, 0.709, 5.5], [-8.994, 0.709, 5.5], [-5.692, 6.427, 5.5], [-6.601, 0.001, 6.13], [-3.3, 5.719, 6.13], [-9.902, -5.716, 6.13], [-0.932, 2.421, 6.718], [-7.534, 2.421, 6.718], [-4.233, 8.139, 6.718], [-8.232, -2.017, 6.717], [-4.931, 3.701, 6.717], [-1.63, 9.419, 6.717], [-0.738, 5.315, 6.718], [-7.341, 5.315, 6.718], [-4.04, -0.403, 6.718], [-3.301, 1.906, 7.518], [-9.903, 1.906, 7.518], [-6.602, -3.811, 7.518], [-5.765, 1.464, 8.037], [-2.464, 7.182, 8.037], [-9.066, -4.253, 8.037], [-1.686, -0.007, 8.036], [-8.288, -0.007, 8.036], [-4.987, 5.711, 8.036], [-2.452, 4.262, 8.037], [-9.054, 4.262, 8.037], [-5.753, -1.455, 8.037], [-9.903, -1.906, 8.747], [-6.602, 3.812, 8.747], [-3.301, -1.906, 8.747], [-4.146, 0.447, 9.412], [-0.845, 6.164, 9.412], [-7.447, 6.164, 9.412], [-1.615, 1.904, 9.413], [-8.218, 1.904, 9.413], [-4.916, 7.621, 9.413], [-4.142, 3.367, 9.413], [-0.841, 9.084, 9.413], [-7.443, -2.351, 9.413], [-6.602, 0.0, 10.086], [-3.301, 5.718, 10.086], [0.0, 0.0, 10.086], [-9.052, -0.452, 10.768], [-5.758, 5.27, 10.758], [-2.459, -0.442, 10.759], [-1.687, 3.812, 10.758], [-8.294, 3.808, 10.757], [-4.989, -1.898, 10.767], [-9.057, -3.37, 10.758], [-5.767, 2.344, 10.767], [-2.46, 8.066, 10.758], [-3.309, 1.902, 11.428], [0.004, 7.616, 11.428], [-6.602, 7.628, 11.428], [-4.16, 4.248, 12.075], [-0.847, 9.967, 12.086], [-7.438, -1.464, 12.106], [-4.919, 0.006, 12.106], [-1.603, 5.706, 12.076], [-8.214, 5.716, 12.087], [-0.849, 1.46, 12.088], [-7.452, 1.449, 12.105], [-4.144, 7.192, 12.076], [0.019, 3.813, 12.727], [-6.608, 3.788, 12.724], [-3.316, 9.541, 12.726], [-2.392, 3.351, 13.408], [-9.018, 3.327, 13.486], [-5.688, -2.402, 13.5], [-4.983, 1.99, 13.498], [-1.708, 7.684, 13.408], [-8.281, -3.762, 13.489], [-2.511, 0.424, 13.49], [-9.136, 0.402, 13.497], [-5.805, 6.108, 13.404], [-6.602, -0.004, 13.983], [-3.303, 5.715, 13.943], [-0.003, 11.43, 13.96], [-0.672, 2.346, 14.706], [-7.312, 2.337, 14.743], [-3.913, 8.065, 14.778], [-8.274, -1.791, 14.744], [-5.032, 4.014, 14.776], [-1.702, 9.669, 14.706], [-0.965, 5.069, 14.778], [-7.535, 5.117, 14.701], [-4.218, -0.56, 14.744], [-3.227, 2.036, 15.269], [-0.144, 7.619, 15.263], [-6.528, -3.955, 15.265], [-9.165, 9.919, 17.246], [-1.636, 14.312, 17.252], [-8.882, 7.098, 16.608], [-4.283, 12.781, 17.347], [-1.711, 11.597, 16.617], [-9.191, 15.552, 16.615], [-6.598, 11.412, 16.657], [-4.016, 9.925, 17.237], [-1.683, 19.964, 17.242], [-8.951, 12.72, 17.343], [-6.554, 8.72, 17.35], [-4.167, 18.499, 17.298], [-1.667, 17.187, 17.312], [-6.564, 17.096, 17.24], [-4.054, 15.675, 17.304], [-6.601, 14.376, 17.247], [-9.899, 11.401, 19.642], [-2.45, 15.679, 19.643], [-9.895, 8.477, 19.595], [-4.945, 14.263, 19.642], [-2.449, 12.798, 19.558], [-9.895, 5.688, 18.947], [-7.368, 12.838, 19.577], [-4.964, 11.35, 19.579], [-2.41, 10.007, 19.59], [-9.876, 14.296, 19.557], [-7.454, 10.014, 19.584], [-4.938, 8.54, 19.64], [-2.469, 18.574, 19.64], [-7.457, 7.114, 19.556], [-4.964, 17.107, 19.637], [-7.478, 15.725, 19.593], [-0.816, 18.548, 21.943], [-3.291, 17.118, 21.943], [-0.816, 15.689, 21.943], [-5.767, 15.689, 21.943], [-3.291, 14.26, 21.943], [-0.816, 12.83, 21.943], [-8.243, 14.26, 21.943], [-5.767, 12.83, 21.943], [-3.291, 11.401, 21.943], [-0.816, 9.971, 21.943], [-8.243, 11.401, 21.943], [-5.767, 9.971, 21.943], [-3.291, 8.542, 21.943], [-8.243, 8.542, 21.943], [-5.767, 7.113, 21.943], [-8.243, 5.683, 21.943], [-9.068, 9.972, 24.296], [-1.641, 14.26, 24.296], [-9.068, 7.113, 24.296], [-4.117, 12.83, 24.296], [-1.641, 11.401, 24.296], [-9.068, 15.689, 24.296], [-6.592, 11.401, 24.296], [-4.117, 9.972, 24.296], [-1.641, 19.977, 24.296], [-9.068, 12.83, 24.296], [-6.592, 8.542, 24.296], [-4.117, 18.548, 24.296], [-1.641, 17.118, 24.296], [-6.592, 17.118, 24.296], [-4.117, 15.689, 24.296], [-6.592, 14.26, 24.296]]}, "run_times": ["search of a film's placings with PET-MAD (160 atoms): 176 s on 16 vCPUs (AMD EPYC).", "r²SCAN+rVV10 relaxation of a slab, 5 runs (64 to 160 atoms): 106 to 759 s each on 16 vCPUs (AMD EPYC, Intel Xeon)."]}